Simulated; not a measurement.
{"formula": "Ca6SnGe2", "space_group": "Immm", "property": "electric field gradients and quadrupole couplings", "method": {"name": "r²SCAN", "program": "dft", "known_error": "In our tests on 74 crystals, none a known magnet or with a U, 83 quadrupole couplings lay typically 10% from the measured ones, but small ones can be far off, and in four salts with nearly degenerate d orbitals Fe's Mössbauer splittings were mostly 1.6 to 3 times too large."}, "notes": ["The gradients are for atoms at rest. Vzz is the tensor's principal value of largest size. A coupling is the size of eQVzz/h, for the isotope's tabulated quadrupole moment Q (Stone, IAEA, INDC(NDS)-0833, 2021). A site's number counts its element's sites in the structure's order.", "Spin–orbit coupling is left out, which can move the gradients at and beside Sn. In our tests it moved some heavy elements' by next to nothing, and Bi's in Bi₂Se₃ by over half.", "The gradients are those of the magnetic state, whose order, uneven filling of the orbitals or slight distortion can give a site a gradient or an asymmetry that the structure's symmetry forbids. Where it makes a site's atoms differ, the largest is given. An NQR line leaves out the hyperfine field of that order, which would split it."], "caution": "Some of these results are doubtful; see the notes after them.", "structure": {"cell": {"a": 9.78, "b": 10.096, "c": 10.855}, "sites": [["Ca", "8l", 0, 0.1997, 0.2433], ["Ca", "8m", 0.3121, 0, 0.3335], ["Ca", "8n", 0.2797, 0.1798, 0], ["Sn", "2a", 0, 0, 0], ["Sn", "2c", 0.5, 0.5, 0], ["Ge", "4g", 0, 0.3348, 0], ["Ge", "4j", 0.5, 0, 0.1186]], "relaxed_in": "r²SCAN", "starting_structure": "a calculated one from the Alexandria database"}, "values": {"sites": {"Ca1": {"Vzz_1e21_V_per_m2": 2.88, "asymmetry": 0.84, "Vzz_axis": "along a", "isotope": "43Ca", "quadrupole_coupling_size_MHz": 2.84, "highest_NQR_line_MHz": 0.563}, "Ca2": {"Vzz_1e21_V_per_m2": -0.7, "asymmetry": 0.39, "Vzz_axis": "at 23° to its shortest bond (to Ge)", "isotope": "43Ca", "quadrupole_coupling_size_MHz": 0.688, "highest_NQR_line_MHz": 0.145}, "Ca3": {"Vzz_1e21_V_per_m2": -3.13, "asymmetry": 0.15, "Vzz_axis": "towards a neighbouring Ge", "isotope": "43Ca", "quadrupole_coupling_size_MHz": 3.08, "highest_NQR_line_MHz": 0.659}, "Sn1": {"Vzz_1e21_V_per_m2": 17.1, "asymmetry": 0.33}, "Sn2": {"Vzz_1e21_V_per_m2": -4.36, "asymmetry": 0.47}, "Ge1": {"Vzz_1e21_V_per_m2": 15.8, "asymmetry": 0.34, "isotope": "73Ge", "quadrupole_coupling_size_MHz": 74.8, "highest_NQR_line_MHz": 12.3}, "Ge2": {"Vzz_1e21_V_per_m2": 8.9, "asymmetry": 0.35, "isotope": "73Ge", "quadrupole_coupling_size_MHz": 42.2, "highest_NQR_line_MHz": 6.96}}}, "ground_state": {"method": "r²SCAN", "program": "dft", "energy_above_hull_meV_per_atom": 93, "magnetic_order": "ferromagnetic", "kind_of_order_is_decided_in_this_method": false}, "notes_on_the_results": {"notes": ["At Sn1, Sn2, Ge1 and Ge2, a coarser mesh of k-points may change the gradient by up to a quarter, or by 0.04 × 10²¹ V/m² where it is small.", "Where the asymmetry is near 1, Vzz's sign and axis say little.", "The remaining notes are on the crystal's structure and ground state.", "The magnetic order is undecided, since a rougher run with opposed spins, which are slight within the atomic spheres, ended near or below parallel spins and wasn't followed up. DFT often gives a metal weak moments that the real one lacks, so this one's may not be real."]}, "run_times": {"this_property": ["r²SCAN single point with electric field gradients, 2 runs (18 atoms, spin-polarised): 74 s (7×7×7 k-mesh) and 1.8 min (192 k-points) on 16 vCPUs."]}}